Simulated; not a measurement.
{"formula": "Rb2SF6", "space_group": "Fm-3m", "property": "band gap", "method": {"name": "HSE06, without phonons or spin–orbit coupling, but for the values that name the coupling", "program": "dft"}, "structure": {"cell": {"a": 8.519}, "sites": [["Rb", "8c", 0.25, 0.25, 0.25], ["S", "4a", 0, 0, 0], ["F", "24e", 0.2185, 0, 0]], "relaxed_in": "r²SCAN", "starting_structure": "a calculated one, made by putting other elements into a structure from the Materials Project or the Crystallography Open Database and relaxing it with the learned potential PET-OMat"}, "values": {"band_gap_eV": 5.1, "gap_type": "indirect", "valence_top_at": "W", "conduction_bottom_at": "L", "least_direct_gap_eV": 5.2, "least_direct_gap_at": "L", "band_gap_with_spin_orbit_eV": 5.09}, "ground_state": {"method": "r²SCAN", "program": "dft", "energy_above_hull_meV_per_atom": 69, "band_gap_eV": 4.11, "magnetic_order": "none"}, "notes_on_the_results": {"notes": ["The gap with spin–orbit coupling is HSE06's, less the 0.01 eV that the coupling takes from the gap in r²SCAN on this structure."], "on_the_method": {"known_error": "In our tests on ten ionic halides to which it gave 4 to 6 eV, HSE06 was 1.1 to 2.6 eV narrower than the measured band gap."}}, "run_times": {"this_property": ["HSE06 single point with band energies (9 atoms, 3×3×3 k-mesh, bands at 4 k-points): 9 s on 16 vCPUs (Intel Xeon).", "r²SCAN+SOC single point with band energies (9 atoms, 4×4×4 k-mesh, with a search for the band edges over many further k-points): 4 s on 16 vCPUs (Intel Xeon).", "Together these used 3.5 vCPU-minutes.", "Of these, the runs added for a study of the band edges with spin–orbit coupling (methods run: r²SCAN+SOC) used 64 vCPU-seconds.", "A calculation may also rest on runs that weren't added for it."]}}